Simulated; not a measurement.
{"material": "an amorphous solid of 35.0% As, 65.0% Se by atoms", "nominal_atomic_percent": {"As": 35.0, "Se": 65.0}, "how_its_cells_were_made": "A learned potential (a NEP) cooled 6 melts of about 99 atoms (starting temperature 1200 K) at 0.7 K/ps, under 0.3 GPa, and another, PET-MAD, annealed them. VASP, in r²SCAN+rVV10 without spin, then relaxed each glass's atoms and volume at 0 K. The melts were cooled under a load, which was chosen to bring six trial glasses near their measured densities. So fast a quench leaves more disorder than a real glass has, and the composition may really crystallise or unmix.", "cell": "Number 3 of 6. One cell's values scatter about the glass's.", "atoms_in_the_cell": {"As": 36, "Se": 66}, "structure": {"method": "A learned potential's quench, last relaxed in r²SCAN+rVV10 by our DFT code.", "cubic_cell_side_angstrom": 14.396, "positions_angstrom": {"As": [[8.59, 3.82, 12.03], [9.05, 4.17, 8.34], [7.39, 14.23, 7.11], [7.19, 1.71, 2.9], [13.94, 1.52, 12.67], [13.64, 4.86, 6.6], [11.49, 7.81, 6.1], [4.85, 8.19, 13.05], [10.03, 13.75, 2.85], [8.28, 11.58, 9.03], [2.44, 5.29, 1.03], [5.38, 8.14, 5.23], [1.06, 11.9, 11.08], [11.44, 8.67, 12.57], [12.75, 8.48, 9.24], [11.57, 4.58, 12.94], [10.69, 6.91, 1.44], [1.67, 11.06, 4.82], [2.13, 7.99, 3.1], [5.15, 11.45, 6.93], [2.23, 8.48, 9.81], [6.29, 5.93, 7.4], [2.67, 5.47, 5.59], [12.18, 0.0, 9.83], [2.44, 13.68, 14.21], [8.84, 9.46, 5.26], [6.84, 8.64, 10.41], [0.85, 2.19, 7.93], [8.32, 10.15, 2.12], [2.8, 5.35, 8.81], [0.22, 12.97, 7.71], [11.58, 11.02, 0.69], [5.31, 8.36, 2.02], [8.08, 0.29, 13.44], [4.81, 2.81, 0.23], [10.83, 13.95, 6.33]], "Se": [[3.08, 12.86, 12.04], [10.19, 4.73, 0.54], [13.95, 11.52, 5.93], [0.44, 8.17, 8.14], [3.85, 14.13, 7.53], [12.52, 7.6, 0.06], [3.18, 7.82, 6.14], [7.72, 2.96, 9.97], [9.4, 7.1, 5.15], [11.94, 14.37, 4.23], [13.81, 3.95, 8.82], [0.07, 14.06, 14.09], [5.39, 2.2, 12.21], [8.95, 1.01, 5.71], [8.29, 6.46, 8.65], [12.5, 6.32, 2.99], [1.23, 9.54, 11.71], [5.84, 0.01, 1.68], [2.26, 14.23, 5.81], [4.25, 4.97, 13.75], [2.11, 6.32, 10.94], [4.11, 2.57, 3.98], [4.99, 10.03, 3.75], [1.91, 11.72, 1.1], [0.53, 4.62, 14.06], [1.5, 2.93, 12.71], [13.05, 7.35, 11.33], [0.1, 0.71, 10.44], [12.66, 12.18, 9.07], [2.94, 2.29, 2.01], [12.11, 4.08, 3.53], [8.57, 10.27, 10.98], [11.26, 13.45, 0.76], [5.87, 12.0, 9.16], [1.82, 7.59, 0.7], [7.04, 7.32, 12.4], [8.99, 13.74, 9.97], [2.0, 11.71, 8.88], [5.12, 5.58, 9.45], [10.48, 9.85, 6.98], [2.95, 2.96, 8.92], [6.75, 12.57, 5.49], [9.66, 13.32, 12.19], [5.39, 9.92, 0.23], [4.67, 4.86, 4.29], [7.64, 7.81, 2.3], [6.25, 9.22, 7.18], [10.1, 5.62, 11.31], [2.27, 12.87, 3.3], [9.36, 1.52, 1.94], [6.67, 3.62, 1.47], [10.32, 10.22, 3.42], [1.09, 5.91, 3.83], [12.06, 1.15, 7.67], [9.37, 10.3, 14.36], [0.61, 3.05, 5.66], [6.03, 0.0, 12.15], [7.41, 3.9, 6.57], [7.47, 13.03, 0.72], [11.63, 6.6, 8.21], [11.42, 4.14, 5.76], [10.58, 2.44, 12.41], [12.48, 10.92, 12.84], [4.89, 9.82, 11.28], [5.53, 1.4, 7.08], [0.39, 9.6, 3.34]]}}, "density": {"method": "The volume that VASP's r²SCAN+rVV10 gave after the learned potential's quench.", "known_error": "It was about 4% under the measured density in 32 chalcogenide glasses and films.", "g_per_cm3": 4.4}, "thermal_conductivity": {"method": "Calculated by the harmonic theory of Allen and Feldman, in r²SCAN+rVV10 without spin, by our plane-wave PAW DFT code. That relaxed the cell's atoms again at its volume, to 0.003 eV/Å, and found its force constants by perturbation theory, at 300 eV and Γ. They were interpolated to 4×4×4 wavevectors. The long-ranged forces of the Born charges are left out in this cell, where the filled and empty levels at that k-point, which may be a defect's, lie within 0.5 eV, and the levels there are smeared by 0.05 eV. A mode's diffusivity sums its couplings to the others by the heat flux, and we gave that sum's delta function a Gaussian's standard deviation of 0.36 meV, which is four spacings of the lower half of the modes. The modes have Bose–Einstein statistics, and the structure is frozen at every temperature. Anharmonicity, the long free paths of sound waves, any electrons' heat and a film's interfaces are left out.", "known_error": "It usually reads low, and it failed its check on changes. For about 35 chalcogenide glasses and films at room temperature, it gave a median of about 0.75 of the measured value, and 0.6 to 1.15 for eight in ten. Most bulk selenides read about 0.7, as did Ge₂Sb₂Te₅, the best-measured film, while one laboratory's films and two Te-rich glasses mostly read high. It followed the changes among bulk Ge–Ga–Se glasses, but among like tellurides it did worse than assuming none. Other temperatures are unchecked, and many such glasses soften or crystallise below 600 K.", "at_300_k_w_per_m_k": 0.16, "along_x_y_and_z_at_300_k_w_per_m_k": [0.131, 0.148, 0.2], "by_temperature_w_per_m_k": {"100 K": 0.143, "150 K": 0.152, "200 K": 0.156, "250 K": 0.159, "300 K": 0.16, "400 K": 0.161, "500 K": 0.161, "600 K": 0.162}}, "run_times": ["r²SCAN+rVV10 relaxation, perturbation theory and Allen–Feldman sums in our DFT code (102 atoms): 1,309 s on 16 vCPUs (AMD EPYC)."]}